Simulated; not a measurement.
{"formula": "LaAs2", "space_group": "P2_1/c", "property": "point defect", "of": {"defect": "Sn on As's site", "site": ["As", "4e", 0.284, 0.6228, 0.4506]}, "method": {"name": "HSE06 supercell at one k-point, with the atoms held where r²SCAN+rVV10 left them after a search in PBEsol, and corrected for its size", "program": "VASP 6.6.1, with our DFT code for the band gap and the permittivities, our DFT code for the step to the valence-band top, and pydefect 0.10.1 for the correction", "known_error": "Only two deep acceptors' levels were checked, which were 0.06 and 0.13 eV deeper than measured. Any check of this hybrid's levels against measurement, here or in the notes, used r²SCAN's step from the supercell's highest filled level to the valence-band top. None was repeated with the hybrid's own step, which is used here. That step is calculated in our DFT code, and is taken to be the same in VASP."}, "notes": ["Only the nearest neighbours are listed, so longer bonds may be left out."], "caution": "Some of these results are doubtful; see the notes after them.", "structure": {"cell": {"a": 4.24, "b": 6.935, "c": 10.683, "beta": 106.6}, "sites": [["La", "4e", 0.0877, 0.1847, 0.361], ["As", "4e", 0.284, 0.6228, 0.4506], ["As", "4e", 0.4649, 0.15, 0.6704]], "relaxed_in": "r²SCAN+rVV10", "starting_structure": "a calculated one from the Materials Project"}, "values": {"host_band_gap_eV": 0.4, "stable_charges": [0, -1], "transition_levels": [{"charges": "0/-1", "above_valence_band_eV": 0.15, "below_conduction_band_eV": 0.25}]}, "ground_state": {"method": "r²SCAN+rVV10", "program": "our DFT code", "energy_above_hull_meV_per_atom": 0, "magnetic_order": "none"}, "notes_on_the_results": {"notes": ["Charges from +1 to −1 were calculated, in a supercell of 48 atoms whose images lie 11.0 Å apart. There, at one mean-value k-point, away from Γ, VASP relaxed ten defect structures with PBEsol, and then, with r²SCAN+rVV10, the best at each charge that the defect held. A relaxation stops, often at its first step in the second functional, once it is predicted to gain under 4 meV more in the first or 8 meV in the second, and that gain is counted. One that runs out of steps may have up to 50 meV left. The size correction (after Kumagai and Oba) uses a static permittivity of 19 to 27 by axis. Of two sites it is on the one that is lowest at a charge of −1, by 0.45 eV in PBEsol. Its other charges were started only there, and on another site its levels may differ.", "VASP then ran HSE06 on three of the defect's structures and on the perfect cell, with the atoms held. Those are the states that were stable in r²SCAN or might become so, and the hybrid hasn't tested any other charge. The valence-band top is the perfect cell's highest level, moved by HSE06's own step from its k-point to the true top, and the gap of 0.4 eV is HSE06's by our DFT code. The step from the perfect cell's highest filled level to the valence-band top is 0.55 eV, by two HSE06 runs in our DFT code on r²SCAN+rVV10's structures: the perfect supercell at its one k-point, and the crystal's own cell on a k-mesh. Having only one k-point shifts that level, usually downwards through the exact exchange, and counting the step from it cancels that error.", "As the Fermi level rises through the gap, the defect's charge goes from 0 to −1. (0/−1) lies 0.15 eV above the valence-band top and 0.25 eV below the conduction-band bottom. No positive state was found to be stable in the gap (though the crossing (+1/0) lies only 0.08 eV inside the valence band).", "Counting from the valence-band top, the study from r²SCAN+rVV10's energies, in the same gap, has (0/−1) at 0.16 eV.", "At a charge of −1, it has 3 As at 2.67 to 3.20 Å and 3 La at 3.19 to 3.25 Å, where As had 3 As at 2.46 to 3.36 Å and 3 La at 3.18 to 3.28 Å. At a charge of 0, with one unpaired electron and 34% of the atoms' spin on one Sn, it has 2 As at 2.63 to 2.70 Å and 1 La at 3.19 Å, where As had 2 As at 2.46 to 2.50 Å and 1 La at 3.22 Å.", "Much of the conduction-band bottom lies on La, whose 4f levels r²SCAN+rVV10 misplaces, so the defect's levels are less sure than usual.", "The remaining notes are on the crystal's structure and ground state.", "In r²SCAN+rVV10, a gap as narrow as this crystal's is often half the real one, or less."]}, "run_times": {"this_property": ["Our DFT code, r²SCAN single point, 2 runs (12 atoms): 11 s (36 k-points) and 24 s (126 k-points) on 4 vCPUs (AMD EPYC).", "Our DFT code, r²SCAN single point with band energies, 2 runs (12 atoms, 72 k-points): 12 s (bands at 47 k-points) and 20 s (bands at 157 k-points) on 16 vCPUs (AMD EPYC).", "Our DFT code, r²SCAN single point with band energies (12 atoms, 72 k-points, bands at 10 k-points): 15 s on 4 vCPUs (AMD EPYC).", "Our DFT code, HSE06 single point with band energies (12 atoms, 48 k-points, bands at 7 k-points): 5.4 min on 16 vCPUs (Intel Xeon).", "Our DFT code, r²SCAN single point with band energies (12 atoms, 72 k-points, bands at 4 k-points): 26 s on 4 vCPUs (Intel Xeon).", "Our DFT code, r²SCAN DFPT Γ-point phonons, permittivity and Born charges with their ground state (12 atoms, 72 k-points, further k-points of its own for the field's response): 2.4 min on 16 vCPUs (Intel Xeon).", "pydefect, finite-size charge corrections, 11 runs: 2 s each on 4 vCPUs (AMD EPYC), summing to 22 s.", "Our DFT code, HSE06 single point of the perfect supercell for the step to the valence-band top (48 atoms, 1 k-point): 14 s on 16 vCPUs (Intel Xeon).", "Our DFT code, HSE06 single point with band edges for the step to the valence-band top (12 atoms, 72 k-points): 28 s on 16 vCPUs (Intel Xeon).", "Its runs, timed or not, include those on the perfect crystal, and the semilocal search for the defect's structures."]}}